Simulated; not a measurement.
{"property": "capture of carriers at a defect's level", "host": "wurtzite GaN", "formula": "GaN", "space_group": "P6_3mc", "defect": "P on a site of N next to a vacancy of N", "symbol": "P_N–v_N", "level": "(+2/+1)", "series": ["Capture at the levels of P_N–v_N in wurtzite GaN", "Capture at the (+2/+1) level of P_N in wurtzite GaN, alone and with a neighbouring defect", "Capture at the (+2/+1) level of v_N in wurtzite GaN, alone and with a neighbouring defect"], "method": "Every value is calculated by DFT, and not measured, in our plane-wave PAW DFT code. Each is under its method's name: the screened hybrid HSE06; DD-r²SCAN, which is r²SCAN with a share of 1/ε∞ = 0.184 of unscreened exact exchange; the middle-range hybrid HISS; or plain r²SCAN, whose gap is too narrow. The cell has 156 sites, on r²SCAN's lattice, with one mean-value k-point and smooth cutoffs centred on 480 eV (HSE06 and HISS) and 510 eV (DD-r²SCAN and r²SCAN). Each charge's start came from a search of many sites, shapes and spins in r²SCAN and HSE06, on an earlier build. HSE06 relaxed those starts. To find two states that a downhill path joins, one charge's structure is then given the other charge and relaxed. Each method relaxed both states at those spins, and followed each along the line through the minima, with closed shells kept unpolarised. Lower electronic states were searched for at both minima's structures, and not at the other points. The points take a looser SCF tolerance than the default, which moved a test's energy by under 0.2 meV. Where the carrier leaves its orbital on the defect, the difference of the two curves is extended as a straight line. Levels have Kumagai and Oba's correction (Phys. Rev. B 89, 195205), and count from that method's own band edges. The ions beyond the cell are added, as a second vibration that a point charge displaces, to the relaxation energies, Huang–Rhys factors, light, barriers and cross-sections. Cross-sections follow Alkauskas, Yan and Van de Walle (Phys. Rev. B 90, 075202), on each method's anharmonic curves. All take HSE06's electron–phonon coupling with the bands within 26 meV of the edge, uncorrected for the cell's charge, and a point charge's Sommerfeld factor at HSE06's harmonic mean mass. That analysis is by our own code. There is no spin–orbit coupling, dispersion term, vibrational entropy or narrowing of the gap by vibrations.", "lab_check": {"result": "This kind missed most of the marks that were set before it was compared with measurements. Only its levels passed. The figures are HSE06's, mostly for Si, Ge and GaN, and no gate oxide or silicon nitride was checked.", "levels": "Passed in HSE06 and DD-r²SCAN, and missed in the other two. 55 of 57 were found, and missed by 0.13 eV on average (10% of the gap), and by up to 0.67. DD-r²SCAN's missed by 0.13, HISS's by 0.18 and r²SCAN's by 0.28. Differences within a host missed by 0.14 eV, which is 90% of their mean size, though those over 0.2 eV had the right sign in 93% of pairs. The only three in oxides (Ga₂O₃ and ZnO) were all about 0.4 eV too shallow (34 to 71% of their depth). HSE06's gaps of GaN and AlN are 8% too narrow, and the other hybrids' 5 to 16% too wide. Oxides' gaps may be further off.", "relaxation_energies": "Missed. 20 were too large by 0.17 eV on average (53% of the measured mean), as an offset and not a factor, and the other hybrids' were larger still. In GaN about 0.07 eV of that comes from how the measured ones are defined. Changes within a host were good to 28%, and those over 0.1 eV had the right sign in 96% of pairs. Ten phonon energies were 37% too low, largely as they leave out the ions beyond the cell.", "light": "Missed. All 16 energies were too low, by 0.45 eV on average (17%; DD-r²SCAN's missed by 12% and HISS's by 11%) and by up to 1.3 in ZnO, though changes over 0.2 eV within a host all had the right sign. Ten widths in GaN were within 11% on average, but their order was unreliable.", "cross_sections": "Missed badly. 30 of 44 got a value. The 16 that release under three times their relaxation energy were off by a median factor of 10, and by up to 10⁵. The other 14 were off by a median factor of about 6,000, and by up to 10¹⁰ or more, nearly all too low, as were all 7 at attractive centres.", "barriers": "Missed. The cross-sections' own had a value for only 11, which missed by 0.02 eV on average, or as much as their size. Of the 16 classical barriers on the curves, 8 were under 0.1 eV, and the rest were 0.12 to 2.3 eV. So a high barrier or a small cross-section here doesn't show that the real capture is slow."}, "known_error": "A random sample, of 69 levels of 25 defects, was repeated in HSE06 in a cell about twice as large, at one k-point. In gaps over 2 eV the levels moved by 0.3% of the gap on average, the relaxation energies by 1.5% of their mean and the barriers by 5% of theirs. In narrower gaps those were 1.3%, 7% and 27%, the last mostly in a few cases. Cross-sections typically moved under twofold, but at worst by over 10⁵ (in Ge). By the later, fuller set of those repeats, about one in nine distances between the minima, and one in seven Huang–Rhys factors, moved by 10% or more. Searching 26 crossings in all coordinates changed their barriers by about 20% of their mean, and lowered 5 by over 0.1 eV. In a small cell, VASP's HSE06 repeated 172 sums of the two relaxation energies to 0.3% of their mean in the wider gaps, and to 0.5% in the narrower. In one more it ended in another electronic state, and was 55% higher. A barrier that rests on an extended curve is rough. Searching 61 defects again, with three times the random moves, found a lower state at 7 of their 183 stable charges (4%).", "definitions": "Q is the mass-weighted distance along the straight line from the higher charge's minimum (x = 0) to the lower's (x = 1). A charge's relaxation energy is its energy at the other's structure above its own minimum. Its phonon energy is from the cell's curvature along Q about that minimum, and its Huang–Rhys factor counts the phonons in its relaxation. A barrier on the curves is the least classical energy at which the two states meet, with the carrier at its band's edge. Tunnelling or a crossing off the line can make a real activation energy far lower, and a repulsive centre's field adds to it. Marcus's is (released − λ)²/4λ, for the mean relaxation energy λ, where the two are within twofold. A capture is inverted if it releases more than the final charge's relaxation energy. Light's energies are vertical ones, between the level and that band's edge. They're given where they lie in the gap and both charges keep the carrier on the defect, and don't show that it glows. A width is at half height, for a Gaussian. It takes one vibration along the line for all those in the cell, and so is narrower than they would give wherever soft and stiff ones both take part. A cross-section is for direct capture by many phonons alone, into one final structure, and is the coefficient over √(3kT/m), with the density-of-states mass. It leaves out capture through excited or hydrogen-like states, other vibrations, Auger capture and light, so a real one can be far larger. The carrier is taken to be in its band, though many oxides trap holes by themselves. A host's atom between the sites, with an empty site beside it, has sometimes just swung aside by about 1 Å, with its bonds whole. A small v is a vacancy.", "notes_with_values_in_HSE06_unless_they_name_another_method": ["Some of these results are doubtful; see the notes after them."], "band_gap_eV": {"HSE06": 3.21, "DD-r²SCAN": 3.69, "HISS": 4.06, "r²SCAN": 2.36}, "level_above_valence_band_eV": {"HSE06": 0.39, "DD-r²SCAN": 0.67, "HISS": 0.84, "r²SCAN": -0.13}, "distance_between_the_minima_u½Å": {"HSE06": 3.3, "DD-r²SCAN": 3.34, "HISS": 3.43, "r²SCAN": 3.11}, "longest_move_of_an_atom_Å": {"HSE06": 0.23, "DD-r²SCAN": 0.24, "HISS": 0.25, "r²SCAN": 0.22}, "part_of_each_relaxation_energy_from_ions_beyond_the_cell_eV": 0.14, "states": [{"charge": 2, "net_spin_μB": 1, "structure_in_HSE06": "One P lies on a 4-fold site of N, with 4 Ga at 2.19 to 2.27 Å. A 4-fold site of N is empty, 3.06 Å from the P.", "relaxation_is_a_rough_one_from_an_extended_curve_in": "r²SCAN", "relaxation_energy_eV": {"HSE06": 0.68, "DD-r²SCAN": 0.73, "HISS": 0.83, "r²SCAN": 0.55}, "phonon_energy_meV": {"HSE06": 21, "DD-r²SCAN": 21, "HISS": 22, "r²SCAN": 20}, "Huang_Rhys_factor": {"HSE06": 28.0, "DD-r²SCAN": 29.0, "HISS": 33.0, "r²SCAN": 22.0}}, {"charge": 1, "net_spin_μB": 0, "structure_in_HSE06": "One P lies on a 4-fold site of N, with 4 Ga at 2.21 to 2.24 Å. A 4-fold site of N is empty, 3.07 Å from the P.", "relaxation_energy_eV": {"HSE06": 0.85, "DD-r²SCAN": 0.88, "HISS": 0.95, "r²SCAN": 0.75}, "phonon_energy_meV": {"HSE06": 25, "DD-r²SCAN": 25, "HISS": 25, "r²SCAN": 24}, "Huang_Rhys_factor": {"HSE06": 30.0, "DD-r²SCAN": 31.0, "HISS": 33.0, "r²SCAN": 27.0}}], "electron_capture": {"reaction": "P_N–v_N(+2) + e⁻ → P_N–v_N(+1)", "centre": "attractive", "energy_released_eV": {"HSE06": 2.82, "DD-r²SCAN": 3.02, "HISS": 3.22, "r²SCAN": 2.49}, "barrier_rests_on_an_extended_curve_in": "r²SCAN", "Marcus's_barrier_eV": {"HSE06": 1.37, "DD-r²SCAN": 1.53, "HISS": 1.53, "r²SCAN": 1.3}, "emitted_light_eV": {"HSE06": 1.97, "DD-r²SCAN": 2.14, "HISS": 2.27, "r²SCAN": 1.74}, "its_width_at_0_K_eV": {"HSE06": 0.41, "DD-r²SCAN": 0.41, "HISS": 0.42, "r²SCAN": 0.39}, "absorbed_light_that_frees_the_carrier_eV": {"HISS": 4.05}, "doubts_on_the_cross_section": "In HSE06 the capture releases over three times its relaxation energy, where one vibration gives far too little, and other routes usually take over. An attractive centre often captures much faster through its hydrogen-like states.", "direct_multiphonon_cross_section_at_300_K_cm²": {"HSE06": 6.3e-24, "DD-r²SCAN": "under 1e-24", "HISS": "under 1e-24", "r²SCAN": 4.3e-22}, "in_HSE06": {"coupling_eV_per_u½Å": 0.037, "coupling_taken_at": "P_N–v_N(+1)", "Sommerfeld_factor_at_300_K": 15.0, "coefficient_at_300_K_cm³_per_s": 1.6e-16, "cross_section_cm²": {"150 K": "under 1e-24", "450 K": 4e-22}, "its_activation_energy_near_300_K_eV": 0.24}}, "hole_capture": {"reaction": "P_N–v_N(+1) + h⁺ → P_N–v_N(+2)", "centre": "repulsive", "energy_released_eV": {"HSE06": 0.39, "DD-r²SCAN": 0.67, "HISS": 0.84, "r²SCAN": -0.13}, "barrier_on_the_curves_eV": {"HSE06": 0.04, "DD-r²SCAN": 0.0, "HISS": 0.0}, "Marcus's_barrier_eV": {"HSE06": 0.05, "DD-r²SCAN": 0.01, "HISS": 0.0, "r²SCAN": 0.23}, "absorbed_light_that_frees_the_carrier_eV": {"HSE06": 1.24, "DD-r²SCAN": 1.55, "HISS": 1.79, "r²SCAN": 0.63}, "direct_multiphonon_cross_section_at_300_K_cm²": {"HSE06": 1.5e-17, "DD-r²SCAN": 6.9e-17, "HISS": 7.4e-17, "r²SCAN": 2.2e-21}, "its_range_among_the_hybrids_in_decades": 0.7, "in_HSE06": {"coupling_eV_per_u½Å": 0.018, "coupling_taken_at": "P_N–v_N(+2)", "Sommerfeld_factor_at_300_K": 0.0056, "coefficient_at_300_K_cm³_per_s": 1.5e-10, "cross_section_cm²": {"150 K": 2.3e-18, "450 K": 3.4e-17}, "its_activation_energy_near_300_K_eV": 0.06}}, "agreement_between_methods": {"the_level_lies": {"in the gap's lower half": "HSE06, DD-r²SCAN and HISS", "outside the gap": "r²SCAN"}, "the_lower_barrier_on_the_curves_is": {"the hole's": "HSE06, DD-r²SCAN, HISS and r²SCAN"}, "the_electron's_capture_is": {"inverted": "HSE06, DD-r²SCAN, HISS and r²SCAN"}, "the_hole's_capture_is": {"not inverted": "HSE06, DD-r²SCAN and r²SCAN", "inverted": "HISS"}, "range_of_λ_among_the_hybrids_as_percent_of_its_mean": 15}, "atoms_in_HSE06": {"orbital_that_takes_the_carrier": "By Löwdin's projections at x = 0.5 and one k-point, which can make like atoms differ, it has 17% on Ga1 (mostly p), 16% on Ga2 (mostly p), 9% on P1 (mostly p), 8% on Ga5 (mostly p) and 6% on Ga7 (mostly p), and 7% on the half of the atoms that is furthest from the defect.", "bonds_and_near_distances_that_change_most_Å_from_+2_to_+1": ["Ga1–Ga2 3.128 → 2.785", "Ga1–Ga7 3.579 → 3.261", "Ga1–Ga5 3.516 → 3.214", "Ga1–N5 1.896 → 1.955", "Ga1–N4 1.892 → 1.949", "Ga2–N2 1.907 → 1.952", "Ga2–N3 1.901 → 1.945", "Ga2–N1 1.899 → 1.942", "Ga1–P1 2.192 → 2.222"], "shortest_distances_between_a_vacancy's_neighbours_Å": ["Ga–Ga 3.13 → 2.78 (3.18 in the perfect crystal)", "Ga–Ga 3.52 → 3.21 (3.18 in the perfect crystal)", "Ga–Ga 3.58 → 3.26 (3.18 in the perfect crystal)", "Ga–Ga 3.58 → 3.30 (3.18 in the perfect crystal)", "Ga–Ga 3.62 → 3.34 (3.18 in the perfect crystal)", "Ga–Ga 3.71 → 3.47 (3.18 in the perfect crystal)"], "columns": "atom | place at x = 0, in Å from the defect's middle | move to x = 1, in Å | moments at x = 0 and 1, in μB | Bader charges likewise", "nearest_atoms": ["Ga1 | 0.13 1.15 0.82 | 0.18 -0.12 -0.09 | 0.18 0.00 | 1.12 0.96", "Ga2 | 3.25 1.04 0.73 | -0.16 -0.09 -0.06 | 0.17 0.00 | 1.38 1.23", "Ga3 | -1.67 -2.08 0.77 | 0.00 0.03 -0.02 | 0.01 0.00 | 1.54 1.52", "Ga4 | -1.67 0.01 -2.24 | 0.00 0.00 0.03 | 0.00 0.00 | 1.55 1.54", "Ga5 | 1.50 -2.09 0.76 | 0.01 0.14 -0.04 | 0.09 0.00 | 1.53 1.49", "Ga6 | -3.39 1.04 0.74 | -0.01 0.00 0.00 | 0.02 0.00 | 1.53 1.53", "Ga7 | 1.51 0.03 -2.28 | 0.01 0.01 0.16 | 0.07 0.00 | 1.56 1.51", "N1 | 4.69 0.02 0.02 | -0.02 0.01 0.00 | 0.02 0.00 | -1.67 -1.67", "N2 | 3.13 0.94 2.63 | 0.00 0.00 -0.01 | 0.04 0.00 | -1.66 -1.67", "N3 | 3.12 2.79 0.02 | 0.01 -0.01 0.00 | 0.04 0.00 | -1.66 -1.67", "N4 | 0.00 2.86 0.02 | 0.01 -0.04 0.00 | 0.03 0.00 | -1.66 -1.66", "N5 | -0.01 0.97 2.70 | 0.02 -0.02 -0.04 | 0.02 0.00 | -1.66 -1.66"]}, "curves_in_HSE06": {"columns": "x | Q in u½Å | the cell's energy in eV above its own minimum, of P_N–v_N(+2) | of P_N–v_N(+1). Brackets mark a point that the curve leaves out, as one charge's electrons are changing their state there or before it, and a dash one that wasn't obtained.", "points": ["-2.25 | -7.41 | 2.579 | (5.541)", "-1.62 | -5.35 | 1.388 | 4.026", "-1.05 | -3.46 | 0.593 | 2.644", "-0.50 | -1.66 | 0.139 | 1.512", "0.00 | 0.00 | 0.000 | 0.708", "0.25 | 0.82 | 0.035 | 0.409", "0.50 | 1.65 | 0.138 | 0.187", "0.75 | 2.47 | 0.309 | 0.048", "1.00 | 3.30 | 0.540 | 0.000", "1.43 | 4.72 | (0.922) | 0.153", "1.84 | 6.07 | – | 0.620", "2.24 | 7.39 | – | 1.424", "2.64 | 8.70 | – | 2.634"]}, "host_crystal": {"primitive_cell_Å": ["3.1839 0.0000 0.0000", "-1.5920 2.7574 0.0000", "0.0000 0.0000 5.1846"], "supercell_matrix": [[3, -1, 1], [-2, -3, 2], [1, -2, -2]], "nearest_image_Å": 12.6, "means_over_directions_in_r²SCAN": {"optical_permittivity": 5.43, "static_permittivity": 9.95, "mean_longitudinal_optical_phonon_meV": 91}, "masses_of_one_band_and_valley_in_HSE06": {"electron": {"density_of_states": 0.2, "harmonic_mean": 0.2}, "hole": {"density_of_states": 1.4, "harmonic_mean": 0.51}}}, "notes_on_the_results": {"notes_with_values_in_HSE06_unless_they_name_another_method": ["P_N–v_N(+2) is never the lowest charge (a negative U), by at least 0.05 eV: +3 and +1 are equal at 0.44 eV from the valence band's edge.", "In r²SCAN the level lies outside the gap, so one of the two charges would give up its carrier to a band."]}, "run_times": ["HSE06 relaxation and search for lower electronic states in our DFT code, 3 runs (155 atoms): 20 to 25 s each on one H100.", "HSE06 in our DFT code: both charges' relaxations, the points of both curves, and the searches for lower electronic states (155 atoms): 143 s on one H100.", "HSE06 relaxation of the perfect supercell, and band edges in the primitive cell, in our DFT code (156 atoms): 19 s on one H200.", "HSE06 electron–phonon couplings with the band edges in our DFT code (155 atoms): 132 s on one H100.", "DD-r²SCAN in our DFT code: both charges' relaxations, the points of both curves, and the searches for lower electronic states (155 atoms): 224 s on one H100.", "DD-r²SCAN relaxation of the perfect supercell, and band edges in the primitive cell, in our DFT code (156 atoms): 17 s on one H200.", "HISS in our DFT code: both charges' relaxations, the points of both curves, and the searches for lower electronic states (155 atoms): 201 s on one H100.", "HISS relaxation of the perfect supercell, and band edges in the primitive cell, in our DFT code (156 atoms): 28 s on one H200.", "r²SCAN in our DFT code: both charges' relaxations, the points of both curves, and the searches for lower electronic states (155 atoms): 659 s on 32 vCPUs (AMD EPYC 9755).", "r²SCAN relaxation of the perfect supercell, and band edges in the primitive cell, in our DFT code (156 atoms): 12 s on one H200."]}